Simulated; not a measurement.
{"formula": "PbNpZrO6", "space_group": "P-31c", "property": "band gap", "method": {"name": "HSE06, without phonons or spin–orbit coupling", "program": "dft", "known_error": "We have no test on such magnets, and in our tests on four magnetic dioxides of actinides HSE06 missed the measured gap by 0.3 eV on average."}, "notes": ["Spin–orbit coupling, which is left out, splits a partly filled f shell, and may change this gap markedly.", "Coordinates of k are in the reciprocal axes of the conventional cell.", "The remaining notes are on the crystal's structure and ground state.", "A partly filled 5f shell has several states in r²SCAN, and a calculation can end in one that is up to 0.1 eV per atom above the lowest, with another gap and another ranking of the magnetic orders.", "The ground state's moments on neptunium are the spins alone, without the orbital moments that spin–orbit coupling brings. The real moments on neptunium, and their order, may be quite different, or they may vanish.", "r²SCAN puts the filled 5f levels of neptunium too high and the empty ones too low, so the real gap may be much wider than r²SCAN's, as it was by 1.5 to 2 eV in our tests of three dioxides.", "r²SCAN can choose the wrong magnetic order, or give one to a crystal that really has none."], "caution": "The crystal's structure or ground state is in some doubt; see the notes after the results.", "structure": {"cell": {"a": 5.651, "c": 10.291}, "sites": [["Pb", "2b", 0, 0, 0], ["Np", "2c", "1/3", "2/3", 0.25], ["Zr", "2d", "2/3", "1/3", 0.25], ["O", "12i", 0.0053, 0.3744, 0.1449]], "relaxed_in": "r²SCAN", "starting_structure": "a calculated one from the Alexandria database"}, "values": {"band_gap_eV": 2.96, "gap_type": "direct", "valence_top_at": "Γ", "conduction_bottom_at": "Γ", "least_direct_gap_eV": 2.96, "band_gap_with_spin_orbit_eV": null}, "ground_state": {"method": "r²SCAN", "program": "dft", "energy_above_hull_meV_per_atom": 88, "band_gap_eV": 1.87, "band_gap_with_spin_orbit_eV": 1.6, "magnetic_order": "ferromagnetic", "kind_of_order_is_decided_in_this_method": false}, "notes_on_the_results": {"notes": ["Both edges belong to the majority spin.", "The conduction bands are as low at a point near k = (0.42, −0.21, 0.12), to within 0.01 eV.", "HSE06 with spin–orbit coupling isn't set up here for magnets. The change that the coupling makes in r²SCAN would leave a gap of 2.68 eV, but what it does to this partly filled shell there needn't hold in HSE06.", "The remaining notes are on the crystal's structure and ground state.", "The magnetic order is undecided, since the lowest states are too close to rank with confidence.", "The gap depends on the order: in r²SCAN and on the same k-points, another state, with opposed spins and no net moment, has a gap that is 0.09 eV wider."]}, "run_times": {"this_property": ["HSE06 single point with band energies, 2 runs (18 atoms, 32 k-points, bands at 2 k-points, spin-polarised): 2.1 to 2.5 min each on 16 vCPUs (Intel Xeon).", "PBEsol+U single point, 2 runs (18 atoms, 12 k-points, spin-polarised): 13 to 14 s each on 4 vCPUs (Intel Xeon).", "PBEsol+U search for the lowest filling of the orbitals (18 atoms, 12 k-points, spin-polarised, light settings): 3.2 min on 4 vCPUs (Intel Xeon).", "Together these used 89 vCPU-minutes."]}}